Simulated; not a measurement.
{"formula": "Na4Si2Te5", "space_group": "P-1", "property": "electric field gradients and quadrupole couplings", "method": {"name": "r²SCAN+rVV10", "program": "dft", "known_error": "In our tests on 74 crystals, 83 quadrupole couplings of various elements lay typically 10% from the measured ones, and within 25% four times in five, though small ones can be far off."}, "notes": ["The gradients are for atoms at rest. Vzz is the tensor's principal value of largest size. A coupling is the size of eQVzz/h, for the isotope's tabulated quadrupole moment Q (Stone, IAEA, INDC(NDS)-0833, 2021). A site's number counts its element's sites in the structure's order.", "Spin–orbit coupling is left out, which can move the gradients at and beside Te. In our tests it moved some heavy elements' by next to nothing, and Bi's in Bi₂Se₃ by over half.", "The remaining notes are on the crystal's structure and ground state.", "The gap in r²SCAN+rVV10 is typically 20 to 30% too narrow, by our tests."], "caution": "Some of these results are doubtful; see the notes after them.", "structure": {"cell": {"a": 7.856, "b": 9.462, "c": 10.52, "alpha": 68.56, "beta": 70.47, "gamma": 68.08}, "sites": [["Na", "2i", 0.024, 0.2627, 0.4878], ["Na", "2i", 0.1829, 0.046, 0.0892], ["Na", "2i", 0.2245, 0.562, 0.0766], ["Na", "2i", 0.3803, 0.3642, 0.6928], ["Si", "2i", 0.3961, 0.7659, 0.6453], ["Si", "2i", 0.414, 0.9374, 0.7522], ["Te", "2i", 0.1114, 0.1505, 0.7827], ["Te", "2i", 0.1111, 0.6734, 0.7827], ["Te", "2i", 0.3127, 0.4593, 0.3769], ["Te", "2i", 0.3114, 0.9449, 0.4087], ["Te", "2i", 0.4867, 0.2304, 0.0255]], "relaxed_in": "r²SCAN+rVV10", "starting_structure": "a guess, made by putting other elements into another crystal's structure, and relaxing or resizing it with learned potentials"}, "values": {"sites": {"Na1": {"Vzz_1e21_V_per_m2": -0.74, "asymmetry": 0.38, "Vzz_axis": "towards a neighbouring Te", "isotope": "23Na", "quadrupole_coupling_size_MHz": 1.86, "highest_NQR_line_MHz": 0.954}, "Na2": {"Vzz_1e21_V_per_m2": 0.61, "asymmetry": 0.1, "Vzz_axis": "at 81° to its shortest bond (to Te)", "isotope": "23Na", "quadrupole_coupling_size_MHz": 1.54, "highest_NQR_line_MHz": 0.77}, "Na3": {"Vzz_1e21_V_per_m2": 0.56, "asymmetry": 0.99, "isotope": "23Na", "quadrupole_coupling_size_MHz": 1.4, "highest_NQR_line_MHz": 0.804}, "Na4": {"Vzz_1e21_V_per_m2": 0.61, "asymmetry": 0.79, "Vzz_axis": "at 83° to its shortest bond (to Te)", "isotope": "23Na", "quadrupole_coupling_size_MHz": 1.54, "highest_NQR_line_MHz": 0.847}, "Si1": {"Vzz_1e21_V_per_m2": -3.05, "asymmetry": 0.93}, "Si2": {"Vzz_1e21_V_per_m2": 3.22, "asymmetry": 0.86}, "Te1": {"Vzz_1e21_V_per_m2": 51.6, "asymmetry": 0.2}, "Te2": {"Vzz_1e21_V_per_m2": 50.1, "asymmetry": 0.19}, "Te3": {"Vzz_1e21_V_per_m2": 50.9, "asymmetry": 0.19}, "Te4": {"Vzz_1e21_V_per_m2": -44.5, "asymmetry": 0.68}, "Te5": {"Vzz_1e21_V_per_m2": 50.5, "asymmetry": 0.11}}}, "ground_state": {"method": "r²SCAN+rVV10", "program": "dft", "energy_above_hull_meV_per_atom": 0, "magnetic_order": "none"}, "notes_on_the_results": {"notes": ["Where the asymmetry is near 1, Vzz's sign and axis say little."]}, "run_times": {"this_property": ["r²SCAN+rVV10 single point with electric field gradients (22 atoms, 60 k-points): 28 s on 16 vCPUs (Intel Xeon)."]}}